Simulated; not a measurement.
{"formula": "MgZr3Pd4", "space_group": "I4/mmm", "property": "plasma frequency and Fermi velocity", "method": {"name": "r²SCAN", "program": "The DFT code and BoltzTraP2 26.3.1", "known_error": "In our tests on 28 metals, its plasma frequencies missed the measured ones by 13% in the median and were mostly too high, most of all in the magnets Fe and FeSn, at 1.7 and 2.6 times the measured."}, "notes": ["BoltzTraP2 interpolated the bands from 198 irreducible k-points. The sums over the Fermi surface are at 300 K, without spin–orbit coupling. The plasma frequency is Drude's, unscreened. All electrons are taken to have one mean free path λ, which isn't calculated. Correlations that make electrons heavier are left out.", "These are the figures of the magnetic order that is given, and can change much with that order."], "caution": "The crystal's structure or ground state is in some doubt; see the notes after the results.", "values": {"plasma_frequency_eV": 4.45, "rms_fermi_velocity_1e5_m_per_s": 4.22, "resistivity_times_mean_free_path_1e-16_ohm_m2": 11.1, "lowest_plasma_frequency_eV": 3.95, "highest_plasma_frequency_eV": 4.69, "resistivity_times_mean_free_path_along_best_axis_1e-16_ohm_m2": 10.1, "resistivity_times_mean_free_path_along_worst_axis_1e-16_ohm_m2": 13.8}, "structure": {"cell": {"a": 4.507, "c": 14.111}, "sites": [["Mg", "2a", 0, 0, 0], ["Zr", "2b", 0, 0, 0.5], ["Zr", "4e", 0, 0, 0.2411], ["Pd", "8g", 0, 0.5, 0.1169]], "relaxed_in": "r²SCAN", "starting_structure": "a calculated one from the Alexandria database"}, "ground_state": {"method": "r²SCAN", "program": "dft", "energy_above_hull_meV_per_atom": 65, "magnetic_order": "antiferromagnetic", "kind_of_order_is_decided_in_this_method": false}, "notes_on_the_results": {"notes": ["The plasma frequency is 4.69 eV in the ab plane and 3.95 along c, with a root mean square of 4.45. On their own k-mesh, these sums have 0.76 states per eV and atom at the Fermi level.", "The resistivity times λ is 10.1 × 10⁻¹⁶ Ω m² in the ab plane and 13.8 along c, with a harmonic mean of 11.1.", "The remaining notes are on the crystal's structure and ground state.", "The magnetic order is undecided, since the lowest states are too close to rank with confidence. DFT often gives a metal weak moments that the real one lacks, so this one's may not be real."]}, "run_times": {"this_property": ["r²SCAN single point with band energies, 5 runs (16 atoms, 392 k-points, spin-polarised): from 34 s (bands at 40 k-points) to 94 s (bands at 320 k-points) on 16 vCPUs (AMD EPYC), summing to 5.2 min.", "BoltzTraP2, band interpolation and Boltzmann transport, 3 runs (16 atoms, 32 bands): from 6 s (40 irreducible k-points) to 9 s (84 irreducible k-points) on 4 vCPUs, summing to 21 s.", "Together these used 85 vCPU-minutes."]}}